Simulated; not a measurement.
{"formula": "VAl12", "space_group": "Im-3", "property": "magnetocrystalline anisotropy and orbital moments", "method": {"name": "r²SCAN with spin–orbit coupling, by second variation with a local stand-in for r²SCAN's exchange–correlation kernel in the spins' response", "program": "dft", "known_error": "We haven't tested its orbital moments against measurements."}, "notes": ["Orbital moments are means over a site's atoms, within atomic spheres, in second variation, and positive where parallel to the atom's spin.", "The finest k-mesh has 216 points, with 122 empty bands and a smearing of 0.1 eV.", "The remaining notes are on the crystal's structure and ground state.", "r²SCAN can give a metal moments that are too large, or that the real one lacks, and can choose the wrong order."], "structure": {"cell": {"a": 7.524}, "sites": [["V", "2a", 0, 0, 0], ["Al", "24g", 0, 0.1863, 0.3066]], "relaxed_in": "r²SCAN", "starting_structure": "a calculated one, made by putting other elements into a structure from the Materials Project or the Crystallography Open Database and relaxing it with the learned potential PET-OMat"}, "values": {"anisotropy_constant_MJ_per_m3": null, "spin_magnetisation_T": 0.09, "orbital_moments_μB": {"spins along a": {"V": -0.007}}}, "ground_state": {"method": "r²SCAN", "program": "dft", "energy_above_hull_meV_per_atom": 35, "magnetic_order": "ferromagnetic"}, "notes_on_the_results": {"notes": ["Spin–orbit coupling is added to the collinear state by second variation. In r²SCAN the spin moments within atomic spheres are V 1.30 μB.", "The crystal and its order are cubic, so to second order in the coupling no direction is favoured. The fourth-order constant that is left isn't calculated. In a metal it is usually some hundredths of a MJ/m³, but can be much more where an atom has a large orbital moment."]}, "run_times": {"this_property": ["r²SCAN single point with force-theorem magnetic anisotropy (13 atoms, 6×6×6 k-mesh, spin-polarised): 14 s on 16 vCPUs (AMD EPYC)."]}}